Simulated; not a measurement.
{"fragment": "CH3O", "formula": "CH3O", "covered_by": "(Cp)*, 3 in the cell, or 1.9 a nm²", "abbreviations": {"Cp": "cyclopentadienyl, C5H5"}, "face": "Ir(111)", "about": "Part of a network of reactions for the thermal atomic layer deposition of Ir on itself. The slab was cut from the crystal at rev-vdW-DF2's lattice (a = 3.859 Å), and is 11.1 Å thick, with its lowest 67% of atoms held. In rev-vdW-DF2's tests of this slab with Cl, CO and an adatom, a finer k-mesh than the energies' moved an energy of adsorption by up to 0.02 eV (1.0%), a wider cell (where the site was the same) by 0.05 eV (2.3%), and more held layers by 0.06 eV (2.9%), where the percentages are of those energies' mean size.", "method": "Plane-wave PAW DFT in our DFT code. rev-vdW-DF2 made the structures and vibrations, from starts that learned potentials proposed, and r²SCAN+rVV10, optB88-vdW and RPBE are single points on those structures. optB88-vdW is close kin to rev-vdW-DF2, so their agreement shows little. RPBE has no dispersion, so it binds large fragments too weakly, to the slab and to each other. A star marks what is adsorbed. Energies are electronic, with no zero-point energy unless they say so. PET-MAD ran with D3 dispersion. The slab is Ir150, with its lowest 100 atoms held, in a cell of 1.61 nm² by 27.5 Å, with a dipole correction. Its k-mesh is 2×2 shifted for structures and 3×3 shifted for energies, which are extrapolated from a Gaussian smearing of 0.2 eV. Each energy had a search for lower electronic states. rev-vdW-DF2's also tested for a magnet, and the other methods have spin only where it found one. In a bond or a structure the slab's atoms are marked (s) and the layer's (l), and z is from the slab's highest atom under the layer alone. Atoms count as bonded within 1.22 times the sum of their covalent radii plus 0.1 Å, and hollows of different stacking aren't told apart. Wavenumbers are with the slab held still, so by the reduced mass the stretch of a bond to one of its atoms is too low, by up to about half where that atom is much the lighter. The layer is held still too, so the stretch of a heavy atom's bond to one of its light atoms can be several times too low. The layer's copies are spectators, and whatever the equation names is added to them. Every structure has that same count, which stay whole on the slab but are arranged anew, and its energy is taken against the layer alone, as its own search arranged it, which needn't be the lowest way. What is added can squeeze the spectators into the rest of a small cell, which can cost more than on a wide face at this coverage. Only a metal atom that is added, bare or in a complex, may bond to spectators, and not if one of its ligands is their like. Any other bond to one counts as another species, and so as another step. Whether such a layer would form, or last at a process's temperature, isn't tested here.", "the_layer_alone_in_rev-vdW-DF2": {"copies_by_their_bonds": {"C to 1 Ir (×5)": 3}}, "known_errors": ["Against 9 binding energies of H, O and small molecules on Ru, Rh and Ir, derived from measurements, the mean absolute error was 0.33 eV (29% of the mean size) in rev-vdW-DF2, 0.49 (43%) in r²SCAN+rVV10, 0.33 (29%) in optB88-vdW and 0.29 (25%) in RPBE. In rev-vdW-DF2, all of them were too strong. RPBE's error is mostly that of NH₃ and two alkanes, which it binds too weakly or not at all. In rev-vdW-DF2, 7 differences between them of over 0.2 eV (0.61 on average) were 25% off, and 100% had the right sign. So rev-vdW-DF2 missed our pass mark (0.2 eV and 25%, with differences under 50% off and 85% right in sign). Trends between faces are barely tested. No measured case had a halogen, a precursor or a large ligand, or was on Mo or a compound.", "That check is of clean faces. Among spectators only two values were checked, water's binding among O on Ru and CO's barrier to burning among O on Rh (with 0.44 of a layer, against the measured 0.5), and the mean absolute error was 0.18 eV (20% of the mean size) in rev-vdW-DF2, 0.33 (37%) in r²SCAN+rVV10, 0.18 (21%) in optB88-vdW and 0.27 (30%) in RPBE. These are too few for a pass.", "A lower arrangement may exist. A fragment that is no step's reactant has seldom had such a start.", "Of 161 random states and tops on covered faces, a search twice as long from another seed found one lower by over 0.1 eV for 29 (18%), by 1.12 eV at most, and only a higher one for 25. It found one for 1 of the 2 that had none.", "In 14 random cases with no spin in the narrower cells, VASP's r²SCAN+rVV10 gave the saddles' heights over their two ends within 0.008 eV of this program's on average (1.0% of their mean size), and 0.04 eV at worst."], "search": "The learned potential PET-MAD relaxed 73 starts, and then 32 changes to the lowest. Some were set aside, as it bonded to a spectator (9 starts); it broke up (1 start). Another learned potential relaxed the lowest again. DFT relaxed 4 of the proposed structures.", "reaction": "CH4(g) + H2O(g) → CH3O* + 1.5 H2(g)", "its_energy_eV": {"covered": {"rev-vdW-DF2": 1.08, "r²SCAN+rVV10": 1.07, "optB88-vdW": 0.99, "RPBE": 2.03, "range": "1.04 eV, 80% of their mean size (0.09 eV without RPBE)", "signs": "agree"}, "clean": {"rev-vdW-DF2": 1.13, "r²SCAN+rVV10": 1.09, "optB88-vdW": 1.07, "RPBE": 1.99}}, "rise_from_the_clean_face_eV": {"rev-vdW-DF2": -0.04, "r²SCAN+rVV10": -0.02, "optB88-vdW": -0.08, "RPBE": 0.04, "range": "0.12 eV, of values near zero (0.06 eV without RPBE)", "signs": "differ, but only by RPBE's"}, "in_rev-vdW-DF2": {"bonded": "O to 1 Ir", "bonded_on_the_clean_face": "O to 3 Ir", "bonds_to_the_slab_Å": {"O5–Ir(s)": [2.02]}, "own_bonds_Å": {"C1–H2": 1.11, "C1–H3": 1.11, "C1–H4": 1.11, "C1–O5": 1.4}, "bader_charge_e": -0.48, "bader_charges_e": {"C1": 0.52, "H2": -0.02, "H3": -0.01, "H4": -0.0, "O5": -0.97}, "work_function_eV": {"the_layer_alone": 4.04, "with_it": 4.05}, "wavenumbers_cm-1": "84 122 176 229 267 432 1030 1105 1112 1383 1390 1420 2789 2822 2908", "to_the_nearest_spectators_Å": ["H2–H(l) 2.21", "O5–H(l) 2.27", "O5–H(l) 2.34"], "structure_Å": "C1 0.00 0.00 2.70; H2 -1.02 -0.40 2.52; H3 0.71 -0.82 2.47; H4 0.09 0.27 3.76; O5 0.24 1.15 1.93; Ir(s) 0.20 1.06 -0.08; H(l) -1.74 -2.49 2.42; H(l) 2.15 2.32 2.33; H(l) -1.84 2.14 2.34"}, "notes": ["Some of the clean face's values are from a cell of another width."], "run_times": ["a search for a fragment's layers with the learned potential PET-MAD (230 atoms): 4,885 s on 16 vCPUs (AMD EPYC).", "anneals by molecular dynamics, and relaxations with a learned potential, and not DFT (180 atoms): 146 s on one shared H100.", "relaxations with a learned potential, and not DFT, 2 runs (180 to 185 atoms): 1 to 2 s each on one shared H100.", "rev-vdW-DF2 relaxation of a slab in our DFT code, 8 runs (180 to 185 atoms): 234 to 403 s each on 16 vCPUs (AMD EPYC, Intel Xeon).", "a run of our DFT code that needed more memory, 3 runs (180 to 185 atoms): 338 to 526 s each on 16 vCPUs (AMD EPYC, Intel Xeon).", "rev-vdW-DF2 single point on a slab in our DFT code, with a search for lower electronic states, 3 runs (180 to 185 atoms): 734 to 957 s each on 32 vCPUs (AMD EPYC, Intel Xeon).", "a search for a fragment's poses with the learned potential PET-MAD (155 atoms): 706 s on 16 vCPUs (Intel Xeon).", "a search for a fragment's poses among spectators with the learned potential PET-MAD (185 atoms): 714 s on 16 vCPUs (Intel Xeon).", "r²SCAN+rVV10 single point on a slab in our DFT code, with a search for lower electronic states, 2 runs (180 to 185 atoms): 1,028 to 1,218 s each on 16 vCPUs (Intel Xeon).", "optB88-vdW single point on a slab in our DFT code, with a search for lower electronic states, 2 runs (180 to 185 atoms): 436 to 444 s each on 16 vCPUs (Intel Xeon).", "RPBE single point on a slab in our DFT code, with a search for lower electronic states, 2 runs (180 to 185 atoms): 174 to 559 s each on 16 vCPUs (AMD EPYC, Intel Xeon).", "rev-vdW-DF2 single point on a slab in our DFT code, with a search for lower electronic states (180 atoms): 213 s on 16 vCPUs (Intel Xeon).", "rev-vdW-DF2 force constants of an adsorbate by finite differences in our DFT code (185 atoms): 5,077 s on 16 vCPUs (Intel Xeon)."]}